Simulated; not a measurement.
{"formula": "Cs2NaLi3Sb2", "space_group": "Pm", "property": "effective masses", "method": {"name": "r²SCAN+rVV10 without spin–orbit coupling or phonons, as the bare bands' conductivity masses, averaged over each edge's carriers at 300 K", "program": "The DFT code and BoltzTraP2 26.3.1", "known_error": "In our tests against HSE06 with spin–orbit coupling, r²SCAN's mean masses were 8% off for the electrons of 12 semiconductors and 13% off for the holes of nine, which were mostly too light."}, "notes": ["A carrier's mass is the harmonic mean over directions.", "The distance to the next band is the least at one k-point, among the states within 0.1 eV of the edge.", "Spin–orbit coupling on its heavy atoms can change the masses markedly.", "The remaining notes are on the crystal's structure and ground state.", "Without spin–orbit coupling, a narrow gap in r²SCAN+rVV10 of a compound of Sb, Te, Hg or Tl can be too wide as well as too narrow."], "structure": {"cell": {"a": 7.012, "b": 4.934, "c": 7.615, "beta": 91.82}, "sites": [["Cs", "1a", 0, 0, 0], ["Cs", "1b", 0.2099, 0.5, 0.471], ["Na", "1a", 0.4839, 0, 0.7836], ["Li", "1a", 0.5389, 0, 0.1821], ["Li", "1b", 0.6938, 0.5, 0.3153], ["Li", "1b", 0.7073, 0.5, 0.6893], ["Sb", "1a", 0.77, 0, 0.493], ["Sb", "1b", 0.4734, 0.5, 0.0065]], "relaxed_in": "r²SCAN+rVV10", "starting_structure": "a calculated one from the Open Quantum Materials Database"}, "values": {"electron_mass_mₑ": 0.27, "electron_masses_by_direction_mₑ": {"at 2° from [101]": 0.22, "at 2° from [10−1]": 0.26, "along b": 0.35}, "electron_density_of_states_mass_mₑ": 0.26, "effective_density_of_conduction_states_at_300_K_per_cm3": 3.3e+18, "conduction_bottom_at": "Γ", "distance_to_the_next_conduction_band_eV": 0.42, "hole_mass_mₑ": 0.57, "hole_masses_by_direction_mₑ": {"along b": 0.24, "along c": 1.1, "normal to the bc plane": 18}, "hole_density_of_states_mass_mₑ": 1.3, "effective_density_of_valence_states_at_300_K_per_cm3": 3.8e+19, "valence_top_at": "Γ", "distance_to_the_next_valence_band_eV": 0.21}, "ground_state": {"method": "r²SCAN+rVV10", "program": "dft", "energy_above_hull_meV_per_atom": 22, "magnetic_order": "none"}, "run_times": {"this_property": ["r²SCAN+rVV10 single point with band energies, 6 runs (8 atoms, 48 k-points): from 9 s (bands at 252 k-points) to 36 s (bands at 320 k-points) on 16 vCPUs (Intel Xeon), summing to 1.8 min.", "BoltzTraP2, band interpolation and Boltzmann transport (8 atoms, 5 bands, 736 irreducible k-points): 24 s on 4 vCPUs (Intel Xeon).", "Together these used 31 vCPU-minutes."]}}